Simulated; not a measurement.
{"formula": "NaLiRhO3", "space_group": "C2/m", "property": "plasma frequency and Fermi velocity", "method": {"name": "r²SCAN", "program": "The DFT code and BoltzTraP2 26.3.1", "known_error": "In our tests on 28 metals, its plasma frequencies missed the measured ones by 13% in the median and were mostly too high, most of all in the magnets Fe and FeSn, at 1.7 and 2.6 times the measured."}, "notes": ["BoltzTraP2 interpolated the bands from 1241 irreducible k-points. The sums over the Fermi surface are at 300 K, without spin–orbit coupling. The plasma frequency is Drude's, unscreened. All electrons are taken to have one mean free path λ, which isn't calculated. Correlations that make electrons heavier are left out.", "These are the figures of the magnetic order that is given, and can change much with that order.", "The remaining notes are on the crystal's structure and ground state.", "Without a U, r²SCAN can turn an insulating oxide or halide with moments into a metal.", "r²SCAN can give a metal moments that are too large, or that the real one lacks, and can choose the wrong order."], "caution": "The crystal's structure or ground state is in some doubt; see the notes after the results.", "values": {"plasma_frequency_eV": 0.99, "rms_fermi_velocity_1e5_m_per_s": 0.8, "resistivity_times_mean_free_path_1e-16_ohm_m2": 43.9, "lowest_plasma_frequency_eV": 0.74, "highest_plasma_frequency_eV": 1.17, "resistivity_times_mean_free_path_along_best_axis_1e-16_ohm_m2": 34.9, "resistivity_times_mean_free_path_along_worst_axis_1e-16_ohm_m2": 68.1, "spin_polarisation_of_current_percent": -100}, "structure": {"cell": {"a": 5.276, "b": 9.007, "c": 5.345, "beta": 107.84}, "sites": [["Na", "4g", 0, 0.3401, 0], ["Li", "2a", 0, 0, 0], ["Li", "2d", 0, 0.5, 0.5], ["Rh", "4h", 0, 0.1661, 0.5], ["O", "4i", 0.2008, 0, 0.7257], ["O", "8j", 0.2418, 0.3264, 0.7067]], "relaxed_in": "r²SCAN", "starting_structure": "a calculated one, made by putting other elements into a structure from the Materials Project or the Crystallography Open Database and relaxing it with the learned potential PET-OMat"}, "ground_state": {"method": "r²SCAN", "program": "dft", "energy_above_hull_meV_per_atom": 13, "magnetic_order": "ferromagnetic"}, "notes_on_the_results": {"notes": ["The plasma frequency is 1.17 eV at 6° from the normal to the bc plane, 1.01 along b and 0.74 at 6° from c, with a root mean square of 0.99.", "The resistivity times λ is 34.9 × 10⁻¹⁶ Ω m² at 7° from the normal to the bc plane, 40.1 along b and 68.1 at 7° from c, with a harmonic mean of 43.9.", "The mean plasma frequency is 0.00 eV for the majority spin and 0.99 eV for the minority spin, which add in squares. In these sums the two spins have 0.00 and 0.59 states per eV and atom. With one relaxation time, the current's spin polarisation is 100%, in favour of the minority spin.", "The remaining notes are on the crystal's structure and ground state.", "The ground state leaves out spin–orbit coupling, which is strong on Rh, and can change or remove the moments, and with them the order and any gap."]}, "run_times": {"this_property": ["r²SCAN single point with band energies, 6 runs (12 atoms, 1,152 k-points, spin-polarised): from 41 s (bands at 621 k-points) to 69 s (bands at 320 k-points) on 16 vCPUs (Intel Xeon), summing to 5.7 min.", "BoltzTraP2, band interpolation and Boltzmann transport, 3 runs (12 atoms, 7 bands): from 5 s (183 irreducible k-points) to 7 s (1,241 irreducible k-points) on 4 vCPUs (AMD EPYC), summing to 17 s.", "Together these used 92 vCPU-minutes."]}}